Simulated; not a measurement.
{"formula": "BaAsN", "space_group": "P-6m2", "property": "spin–orbit splittings at the band edges", "method": {"name": "r²SCAN with spin–orbit coupling", "program": "dft", "known_error": "In our tests on 11 semiconductors with no atom heavier than tellurium, r²SCAN's split-off energies were typically 5% under the measured ones (in Carrier and Wei, arXiv:cond-mat/0403409), while its gaps are usually too narrow, and its spin splittings have had only one test against measurement (Sakano et al., arXiv:1205.3005)."}, "notes": ["The bands, and so the gap, were made self-consistent with spin–orbit coupling, with no atom moved."], "caution": "The crystal's structure or ground state is in some doubt; see the notes after the results.", "structure": {"cell": {"a": 5.246, "c": 6.539}, "sites": [["Ba", "1a", 0, 0, 0], ["Ba", "1d", "1/3", "2/3", 0.5], ["As", "2i", "2/3", "1/3", 0.1908], ["N", "2g", 0, 0, 0.4128]], "relaxed_in": "r²SCAN+rVV10", "starting_structure": "a calculated one from the Alexandria database"}, "values": {"r²SCAN_gap_without_the_coupling_eV": 0.1, "r²SCAN_gap_with_the_coupling_eV": 0.0}, "ground_state": {"method": "r²SCAN+rVV10", "program": "dft", "energy_above_hull_meV_per_atom": 27, "magnetic_order": "none"}, "notes_on_the_results": {"notes": ["With the coupling any gap is under 0.05 eV in this functional, so there are no band edges to tell of.", "HSE06 with the coupling keeps a gap, of 0.33 eV.", "The remaining notes are on the crystal's structure and ground state.", "In r²SCAN+rVV10, a gap as narrow as this crystal's is often half the real one, or less."]}, "run_times": {"this_property": ["r²SCAN single point, 2 runs (6 atoms): 6 s (100 k-points) and 8 s (294 k-points) on 4 vCPUs (AMD EPYC).", "r²SCAN single point with band energies, 4 runs (6 atoms, 180 k-points): from 7 s (bands at 12 k-points) to 10 s (bands at 79 k-points) on 4 vCPUs (AMD EPYC), summing to 34 s.", "r²SCAN+SOC single point with band energies (6 atoms, 100 k-points, with a search for the band edges over many further k-points): 15 s on 16 vCPUs (AMD EPYC).", "Together these used 7.2 vCPU-minutes."]}}